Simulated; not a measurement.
{"formula": "V12Sn3Sb", "space_group": "Pmmm", "property": "plasma frequency and Fermi velocity", "method": {"name": "r²SCAN", "program": "The DFT code and BoltzTraP2 26.3.1", "known_error": "In our tests on 28 metals, its plasma frequencies missed the measured ones by 13% in the median and were mostly too high, most of all in the magnets Fe and FeSn, at 1.7 and 2.6 times the measured."}, "notes": ["BoltzTraP2 interpolated the bands from 1178 irreducible k-points. The sums over the Fermi surface are at 300 K, without spin–orbit coupling, averaged over magnetic domains. The plasma frequency is Drude's, unscreened. All electrons are taken to have one mean free path λ, which isn't calculated. Correlations that make electrons heavier are left out.", "These are the figures of the magnetic order that is given, and can change much with that order.", "The remaining notes are on the crystal's structure and ground state.", "r²SCAN can give a metal moments that are too large, or that the real one lacks, and can choose the wrong order."], "caution": "The crystal's structure or ground state is in some doubt; see the notes after the results.", "values": {"plasma_frequency_eV": 1.14, "rms_fermi_velocity_1e5_m_per_s": 1.1, "resistivity_times_mean_free_path_1e-16_ohm_m2": 45.1, "lowest_plasma_frequency_eV": 1.02, "highest_plasma_frequency_eV": 1.3, "resistivity_times_mean_free_path_along_best_axis_1e-16_ohm_m2": 36.0, "resistivity_times_mean_free_path_along_worst_axis_1e-16_ohm_m2": 53.9}, "structure": {"cell": {"a": 4.971, "b": 4.98, "c": 9.972}, "sites": [["V", "2m", 0, 0.2481, 0], ["V", "2n", 0, 0.2538, 0.5], ["V", "2s", 0.5, 0, 0.1245], ["V", "2s", 0.5, 0, 0.3768], ["V", "4x", 0.2502, 0.5, 0.2534], ["Sn", "1f", 0.5, 0.5, 0], ["Sn", "2q", 0, 0, 0.2522], ["Sb", "1h", 0.5, 0.5, 0.5]], "relaxed_in": "r²SCAN", "starting_structure": "a calculated one, made by putting other elements into a structure from the Materials Project or the Crystallography Open Database and relaxing it with the learned potential PET-OMat"}, "ground_state": {"method": "r²SCAN", "program": "dft", "energy_above_hull_meV_per_atom": 16, "magnetic_order": "antiferromagnetic"}, "notes_on_the_results": {"notes": ["The plasma frequency is 1.30 eV along b, 1.09 along c and 1.02 along a, with a root mean square of 1.14. On their own k-mesh, these sums have 0.63 states per eV and atom at the Fermi level.", "The resistivity times λ is 36.0 × 10⁻¹⁶ Ω m² along b, 49.7 along c and 53.9 along a, with a harmonic mean of 45.1.", "The remaining notes are on the crystal's structure and ground state.", "In its magnetic order, a distortion shifts atoms by up to 0.05 Å, which is averaged out in the structure that is given."]}, "run_times": {"this_property": ["r²SCAN single point with band energies, 7 runs (16 atoms, 360 k-points, spin-polarised): from 2.7 min (bands at 148 k-points) to 5.2 min (bands at 320 k-points) on 16 vCPUs (AMD EPYC), summing to 25 min.", "BoltzTraP2, band interpolation and Boltzmann transport, 3 runs (16 atoms): from 5 s (24 bands, 148 irreducible k-points) to 11 s (26 bands, 1,178 irreducible k-points) on 4 vCPUs (AMD EPYC), summing to 23 s.", "Together these used 6.7 vCPU-hours."]}}